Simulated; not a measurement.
{"formula": "MgGeSb2", "space_group": "I-42d", "property": "band gap", "method": {"name": "HSE06, without phonons or spin–orbit coupling, but for the values that name the coupling", "program": "dft", "known_error": "In our tests on 150 semiconductors to which it gave 1 to 4 eV, HSE06 missed the measured gap by 0.3 eV on average, and was up to about 1 eV too narrow in ionic ones."}, "notes": ["The change that spin–orbit coupling makes to the gap is from HSE06 made self-consistent with it.", "In our tests on 16 gaps under 4 eV, HSE06 with the coupling was 0.2 eV narrower than measured on average, and it can be 1 eV narrower in an ionic crystal."], "values": {"band_gap_eV": 1.0, "gap_type": "direct", "valence_top_at": "Γ", "conduction_bottom_at": "Γ", "least_direct_gap_eV": 1.0, "band_gap_with_spin_orbit_eV": 0.82, "least_direct_gap_with_spin_orbit_eV": 0.82}, "structure": {"cell": {"a": 6.41, "c": 12.089}, "sites": [["Mg", "4a", 0, 0, 0], ["Ge", "4b", 0, 0, 0.5], ["Sb", "8d", 0.2717, 0.25, 0.125]], "relaxed_in": "r²SCAN+rVV10", "starting_structure": "a calculated one from the Alexandria database"}, "ground_state": {"method": "r²SCAN+rVV10", "program": "dft", "energy_above_hull_meV_per_atom": 94, "band_gap_eV": 0.75, "band_gap_with_spin_orbit_eV": 0.59, "magnetic_order": "none"}, "run_times": {"this_property": ["HSE06 single point with band energies, 2 runs (8 atoms): 13 s (16 k-points, bands at 1 k-point) and 38 s (75 k-points, bands at 4 k-points) on 16 vCPUs (AMD EPYC).", "HSE06+SOC single point with band energies (8 atoms, 16 k-points, bands at 1 k-point): 1.7 min on 16 vCPUs (AMD EPYC).", "Together these used 41 vCPU-minutes."]}}